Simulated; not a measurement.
{"material": "GdSi on O-terminated diamond(001)", "family": "contacts to diamond", "design": {"semiconductor": "diamond", "face": "(001)", "contact": "GdSi", "termination": "O"}, "name": "GdSi on O-terminated diamond(001)", "semiconductor": "diamond", "semiconductor_face": "(001)", "contact": "GdSi", "contact_structure": "FeB type", "contact_space_group": "Pnma", "spin": "none, so any magnetic order is left out", "terminating_element": "O", "segregated_element": null, "method": "Periodic cells of alternating semiconductor and contact, each with two interfaces and its own orientation of the contact, which takes the strain. The learned potential PET-MAD chose each cell's endings and arrangement. Our DFT code then relaxed all but the semiconductor's middle in r²SCAN (PAW, 480 eV). A barrier joins r²SCAN's Fermi level to the bulk's HSE06 band edges through the electrostatic potential in that middle, with spin–orbit coupling in the valence edge. It and the interface energy are means of the cell's two interfaces. The interface energy is against the bulk semiconductor and the strained contact, whose strain energy is the learned potential's, at the chemical potentials given, which are in the middle of any range that is left free, and against the pure element for any added atoms. That with no reservoir has each cell at the potentials that favour it least, of those that the two crystals allow. A relaxation has settled once its forces are under 0.12 eV/Å and the next step promises under 0.03 eV, or once they are under 0.35 eV/Å and two steps have gained under 0.03 eV.", "check_against_measurements": {"summary": "This method failed its comparison with measurements on such contacts. Against published hole barriers of 38 contacts on bare or terminated diamond, it was 0.62 eV off (root mean square), and 0.31 eV too high on average. The difference between two contacts or terminations was 0.66 eV off, which ties with the 0.67 eV of predicting none. Compounds and interface energies are unchecked. That comparison came before terminated faces were made to keep their order, and a rerun of most of those cases was no better. The calculated gap is 5.30 eV, against a measured 5.47 (as quoted by Baumann and Nemanich, Journal of Applied Physics 83, 2072, 1998). So these values are this method's, and aren't known to be a real contact's.", "properties": {}}, "known_limit": "Where our DFT code holds a lanthanide's 4f shell in the core, it uses pslibrary's PAW files with an added f projector. That projector was set by agreement with VASP, so a repeat in VASP isn't wholly independent.", "notes": ["with one cell, the barrier is that of the arrangement found, and another search could give a different one", "the interface energy includes the added atoms' binding, against their own gas or crystal, so it can be negative", "the 4f electrons of Gd are held in the core, as for a trivalent atom", "every interface is clean and at 0 K; the search lets the outer 3 to 4 Å of each crystal mix, which for a reactive metal can take up most or all of the contact, as that may be only 11 Å thick", "the search is short and can miss the lowest arrangement, and the barriers have no image lowering or band bending", "the k-mesh is shifted to leave out the zone's centre, so states at a band's very edge aren't sampled; a negative barrier means that the Fermi level lies in the band, and its size is rough", "VASP supplied the band edges' small steps from the k-mesh to the true extrema, and the spin–orbit shift", "the learned potential was given Y in place of Gd", "each face has one terminating atom for each of its outer atoms, and the search favoured arrangements that keep that layer on it under the contact"], "electron_barrier_eV": 2.94, "hole_barrier_eV": 2.36, "hse06_band_gap_eV": 5.3, "interface_energy_J_per_m2": -3.61, "interface_energy_with_no_reservoir_J_per_m2": -3.23, "values_are": "means over the cells", "cells_without_a_result": 0, "barrier_standard_error_eV": 0.52, "barrier_standard_error_is": "from the 0.52 eV by which such a contact's cells usually scatter", "chemical_potentials_against_the_elements_eV": {"C": 0.0, "Gd": -0.91, "Si": -0.91}, "cells": [{"contact_face": "(001)", "contact_strains_percent": [-2.1, -5.6], "area_angstrom2": 57.1, "formula": "C153Gd18O18Si15", "electron_barrier_eV": 2.94, "hole_barrier_eV": 2.36, "interface_energy_J_per_m2": -3.61, "rough_electron_barriers_at_the_semiconductors_upper_and_lower_faces_from_the_field_in_its_middle_eV": [2.76, 3.12], "k_mesh": [4, 4, 1], "largest_force_eV_per_angstrom": 0.307, "relaxation_settled": true, "thickest_mixed_layer_angstrom": 0.0, "contact_atoms": 33, "contact_atoms_over_3.6_angstrom_from_the_semiconductors": 25, "structure_from_the_learned_potential": {"lattice_angstrom": [[7.553, 0.0, 0.0], [0.0, 7.553, 0.0], [0.297, -2.675, 31.094]], "species": ["Gd", "Gd", "Si", "Si", "Si", "Si", "Gd", "Gd", "Gd", "Gd", "O", "O", "O", "O", "O", "O", "O", "O", "O", "C", "C", "C", "C", "C", "C", "C", "C", "C", "C", "C", "C", "C", "C", "C", "C", "C", "C", "C", "C", "C", "C", "C", "C", "C", "C", "C", "C", "C", "C", "C", "C", "C", "C", "C", "C", "C", "C", "C", "C", "C", "C", "C", "C", "C", "C", "C", "C", "C", "C", "C", "C", "C", "C", "C", "C", "C", "C", "C", "C", "C", "C", "C", "C", "C", "C", "C", "C", "C", "C", "C", "C", "C", "C", "C", "C", "C", "C", "C", "C", "C", "C", "C", "C", "C", "C", "C", "C", "C", "C", "C", "C", "C", "C", "C", "C", "C", "C", "C", "C", "C", "C", "C", "C", "C", "C", "C", "C", "C", "C", "C", "C", "C", "C", "C", "C", "C", "C", "C", "C", "C", "C", "C", "C", "C", "C", "C", "C", "C", "C", "C", "C", "C", "C", "C", "C", "C", "C", "C", "C", "C", "C", "C", "C", "C", "C", "C", "C", "C", "C", "C", "C", "C", "O", "O", "O", "O", "O", "O", "O", "O", "O", "Gd", "Gd", "Gd", "Gd", "Si", "Si", "Si", "Si", "Gd", "Si", "Gd", "Si", "Si", "Gd", "Gd", "Gd", "Gd", "Si", "Si", "Si", "Si", "Gd", "Gd"], "cartesian_positions_angstrom": [[1.52, 4.095, -12.782], [5.244, 4.035, -12.784], [3.387, 1.809, -12.597], [7.185, 1.81, -12.601], [7.05, 5.61, -11.476], [3.382, 5.823, -11.583], [5.298, 0.108, -10.56], [0.115, 3.261, -9.72], [3.602, 3.737, -9.618], [1.358, 6.555, -9.567], [1.985, 2.569, -8.58], [5.312, 7.579, -8.494], [0.06, 5.021, -8.396], [0.278, 0.148, -8.237], [5.037, 4.977, -8.329], [2.494, 5.081, -8.36], [2.915, 0.056, -8.237], [4.459, 2.419, -8.175], [6.885, 2.511, -7.955], [1.88, 2.516, -7.178], [5.589, 0.012, -7.183], [5.086, 5.014, -7.109], [7.243, 0.039, -7.033], [5.043, 2.482, -7.087], [2.547, 0.015, -7.074], [0.419, 5.042, -7.063], [2.067, 5.049, -7.059], [0.256, 2.51, -6.918], [2.409, 1.269, -6.303], [5.136, 6.293, -6.32], [2.393, 3.774, -6.291], [5.07, 3.764, -6.277], [0.021, 6.306, -6.22], [5.126, 1.243, -6.274], [2.45, 6.295, -6.247], [0.063, 3.792, -6.148], [7.542, 1.261, -6.119], [3.741, 3.759, -5.416], [3.794, 6.292, -5.408], [3.778, 1.258, -5.413], [6.322, 6.253, -5.332], [6.307, 3.79, -5.339], [1.249, 6.339, -5.294], [6.288, 1.279, -5.284], [1.244, 1.228, -5.288], [1.264, 3.782, -5.252], [3.772, 5.028, -4.492], [3.767, 2.514, -4.494], [3.771, 7.552, -4.494], [6.293, 7.542, -4.437], [6.288, 5.031, -4.443], [6.289, 2.532, -4.428], [1.272, 5.048, -4.413], [1.265, 2.512, -4.416], [1.264, 7.556, -4.415], [0.0, 0.0, -3.561], [0.0, 2.518, -3.561], [0.0, 5.036, -3.561], [2.518, 0.0, -3.561], [2.518, 2.518, -3.561], [2.518, 5.036, -3.561], [5.036, 0.0, -3.561], [5.036, 2.518, -3.561], [5.036, 5.036, -3.561], [0.0, 1.259, -2.67], [0.0, 3.777, -2.67], [0.0, 6.294, -2.67], [2.518, 1.259, -2.67], [2.518, 3.777, -2.67], [2.518, 6.294, -2.67], [5.036, 1.259, -2.67], [5.036, 3.777, -2.67], [5.036, 6.294, -2.67], [1.259, 6.294, -1.78], [1.259, 1.259, -1.78], [1.259, 3.777, -1.78], [3.777, 6.294, -1.78], [3.777, 1.259, -1.78], [3.777, 3.777, -1.78], [6.294, 6.294, -1.78], [6.294, 1.259, -1.78], [6.294, 3.777, -1.78], [1.259, 7.553, -0.89], [1.259, 2.518, -0.89], [1.259, 5.036, -0.89], [3.777, 7.553, -0.89], [3.777, 2.518, -0.89], [3.777, 5.036, -0.89], [6.294, 7.553, -0.89], [6.294, 2.518, -0.89], [6.294, 5.036, -0.89], [2.518, 5.036, 0.0], [2.518, 0.0, 0.0], [2.518, 2.518, 0.0], [5.036, 5.036, 0.0], [5.036, 0.0, 0.0], [5.036, 2.518, 0.0], [7.553, 5.036, 0.0], [7.553, 0.0, 0.0], [7.553, 2.518, 0.0], [2.518, 6.294, 0.89], [2.518, 1.259, 0.89], [2.518, 3.777, 0.89], [5.036, 6.294, 0.89], [5.036, 1.259, 0.89], [5.036, 3.777, 0.89], [7.553, 6.294, 0.89], [7.553, 1.259, 0.89], [7.553, 3.777, 0.89], [3.777, 3.777, 1.78], [3.777, 6.294, 1.78], [3.777, 1.259, 1.78], [6.294, 3.777, 1.78], [6.294, 6.294, 1.78], [6.294, 1.259, 1.78], [1.259, 3.777, 1.78], [1.259, 6.294, 1.78], [1.259, 1.259, 1.78], [3.777, 5.036, 2.67], [3.777, 7.553, 2.67], [3.777, 2.518, 2.67], [6.294, 5.036, 2.67], [6.294, 7.553, 2.67], [6.294, 2.518, 2.67], [1.259, 5.036, 2.67], [1.259, 7.553, 2.67], [1.259, 2.518, 2.67], [5.036, 2.518, 3.561], [5.036, 5.036, 3.561], [5.036, 0.0, 3.561], [7.553, 2.518, 3.561], [7.553, 5.036, 3.561], [7.553, 0.0, 3.561], [2.518, 2.518, 3.561], [2.518, 5.036, 3.561], [2.518, 0.0, 3.561], [-0.004, 1.271, 4.4], [2.516, 1.264, 4.406], [5.027, 1.266, 4.409], [2.522, 6.294, 4.457], [0.003, 6.296, 4.457], [5.034, 6.299, 4.455], [2.511, 3.759, 4.49], [5.045, 3.758, 4.498], [7.554, 3.765, 4.499], [6.29, 1.27, 5.256], [1.252, 1.275, 5.251], [3.773, 1.246, 5.28], [6.278, 6.319, 5.344], [1.276, 6.311, 5.34], [3.784, 6.321, 5.369], [3.778, 3.733, 5.387], [6.314, 3.746, 5.437], [1.241, 3.745, 5.429], [1.272, 0.075, 6.128], [6.28, 0.075, 6.146], [3.78, 0.062, 6.265], [3.777, 2.408, 6.246], [3.777, 5.038, 6.266], [6.304, 5.076, 6.291], [6.302, 2.398, 6.306], [1.244, 5.072, 6.289], [1.248, 2.4, 6.303], [7.558, 0.233, 6.874], [2.473, 0.408, 7.052], [5.027, 5.076, 7.077], [5.031, 2.059, 7.084], [2.525, 5.052, 7.066], [2.518, 2.054, 7.075], [5.086, 0.412, 7.09], [7.556, 1.955, 7.189], [7.549, 5.219, 7.21], [0.004, 6.616, 7.781], [2.559, 5.065, 8.28], [5.014, 5.16, 8.301], [2.324, 7.542, 8.348], [7.531, 4.484, 8.305], [4.984, 2.488, 8.387], [2.55, 2.452, 8.389], [5.248, 0.036, 8.427], [-0.002, 2.141, 8.593], [3.706, 0.94, 9.666], [7.47, 0.213, 9.589], [1.588, 3.77, 9.746], [5.882, 3.764, 9.758], [1.826, 6.364, 11.25], [3.747, 3.495, 11.839], [7.51, 3.993, 12.148], [3.738, 6.885, 12.523], [1.743, 1.445, 12.614], [7.427, 6.728, 12.562], [5.652, 1.404, 12.656], [7.469, 2.99, 14.248], [3.704, 2.942, 14.149], [5.532, 5.129, 13.956], [1.883, 5.158, 13.98], [7.474, 0.218, 15.452], [3.694, 0.214, 15.438], [5.576, 2.396, 15.543], [1.815, 2.401, 15.534], [5.586, 6.234, 17.054], [1.804, 6.235, 17.046], [7.473, 4.084, 17.012], [3.7, 4.121, 16.91]]}, "structure_relaxed_in_r2scan": {"lattice_angstrom": [[7.553, 0.0, 0.0], [0.0, 7.553, 0.0], [0.447, -2.68, 31.333]], "species": ["Gd", "Gd", "Si", "Si", "Si", "Si", "Gd", "Gd", "Gd", "Gd", "O", "O", "O", "O", "O", "O", "O", "O", "O", "C", "C", "C", "C", "C", "C", "C", "C", "C", "C", "C", "C", "C", "C", "C", "C", "C", "C", "C", "C", "C", "C", "C", "C", "C", "C", "C", "C", "C", "C", "C", "C", "C", "C", "C", "C", "C", "C", "C", "C", "C", "C", "C", "C", "C", "C", "C", "C", "C", "C", "C", "C", "C", "C", "C", "C", "C", "C", "C", "C", "C", "C", "C", "C", "C", "C", "C", "C", "C", "C", "C", "C", "C", "C", "C", "C", "C", "C", "C", "C", "C", "C", "C", "C", "C", "C", "C", "C", "C", "C", "C", "C", "C", "C", "C", "C", "C", "C", "C", "C", "C", "C", "C", "C", "C", "C", "C", "C", "C", "C", "C", "C", "C", "C", "C", "C", "C", "C", "C", "C", "C", "C", "C", "C", "C", "C", "C", "C", "C", "C", "C", "C", "C", "C", "C", "C", "C", "C", "C", "C", "C", "C", "C", "C", "C", "C", "C", "C", "C", "C", "C", "C", "C", "O", "O", "O", "O", "O", "O", "O", "O", "O", "Gd", "Gd", "Gd", "Gd", "Si", "Si", "Si", "Si", "Gd", "Si", "Gd", "Si", "Si", "Gd", "Gd", "Gd", "Gd", "Si", "Si", "Si", "Si", "Gd", "Gd"], "cartesian_positions_angstrom": [[1.38, 3.937, -12.857], [5.112, 3.886, -12.88], [3.263, 1.627, -12.63], [7.083, 1.631, -12.574], [6.866, 5.361, -11.433], [3.204, 5.718, -11.687], [5.148, -0.045, -10.582], [-0.0, 3.08, -9.745], [3.596, 3.682, -9.658], [1.236, 6.496, -9.677], [1.935, 2.544, -8.592], [5.267, 7.578, -8.46], [0.015, 4.954, -8.382], [0.215, 0.178, -8.27], [4.98, 4.999, -8.314], [2.464, 5.07, -8.391], [2.812, 0.047, -8.289], [4.402, 2.44, -8.136], [6.667, 2.525, -7.827], [1.841, 2.509, -7.216], [5.535, 0.021, -7.163], [5.069, 5.029, -7.098], [7.232, 0.044, -7.048], [5.184, 2.504, -7.129], [2.526, 0.017, -7.107], [0.384, 5.026, -7.071], [2.06, 5.041, -7.094], [0.193, 2.509, -6.878], [2.4, 1.276, -6.324], [5.122, 6.306, -6.304], [2.376, 3.766, -6.311], [5.081, 3.772, -6.272], [0.01, 6.304, -6.231], [5.13, 1.264, -6.27], [2.457, 6.298, -6.271], [0.05, 3.794, -6.136], [7.533, 1.249, -6.107], [3.743, 3.756, -5.434], [3.781, 6.294, -5.418], [3.779, 1.273, -5.437], [6.313, 6.259, -5.332], [6.303, 3.796, -5.325], [1.256, 6.338, -5.32], [6.288, 1.282, -5.274], [1.247, 1.218, -5.292], [1.263, 3.782, -5.259], [3.77, 5.033, -4.506], [3.77, 2.516, -4.502], [3.77, 7.555, -4.505], [6.293, 7.548, -4.438], [6.292, 5.034, -4.439], [6.29, 2.532, -4.425], [1.265, 5.054, -4.428], [1.267, 2.509, -4.419], [1.266, 7.549, -4.42], [0.0, 0.0, -3.561], [0.0, 2.518, -3.561], [0.0, 5.036, -3.561], [2.518, 0.0, -3.561], [2.518, 2.518, -3.561], [2.518, 5.036, -3.561], [5.036, 0.0, -3.561], [5.036, 2.518, -3.561], [5.036, 5.036, -3.561], [0.0, 1.259, -2.67], [0.0, 3.777, -2.67], [0.0, 6.294, -2.67], [2.518, 1.259, -2.67], [2.518, 3.777, -2.67], [2.518, 6.294, -2.67], [5.036, 1.259, -2.67], [5.036, 3.777, -2.67], [5.036, 6.294, -2.67], [1.259, 6.294, -1.78], [1.259, 1.259, -1.78], [1.259, 3.777, -1.78], [3.777, 6.294, -1.78], [3.777, 1.259, -1.78], [3.777, 3.777, -1.78], [6.294, 6.294, -1.78], [6.294, 1.259, -1.78], [6.294, 3.777, -1.78], [1.259, 7.553, -0.89], [1.259, 2.518, -0.89], [1.259, 5.036, -0.89], [3.777, 7.553, -0.89], [3.777, 2.518, -0.89], [3.777, 5.036, -0.89], [6.294, 7.553, -0.89], [6.294, 2.518, -0.89], [6.294, 5.036, -0.89], [2.518, 5.036, 0.0], [2.518, 0.0, 0.0], [2.518, 2.518, 0.0], [5.036, 5.036, 0.0], [5.036, 0.0, 0.0], [5.036, 2.518, 0.0], [7.553, 5.036, 0.0], [7.553, 0.0, 0.0], [7.553, 2.518, 0.0], [2.518, 6.294, 0.89], [2.518, 1.259, 0.89], [2.518, 3.777, 0.89], [5.036, 6.294, 0.89], [5.036, 1.259, 0.89], [5.036, 3.777, 0.89], [7.553, 6.294, 0.89], [7.553, 1.259, 0.89], [7.553, 3.777, 0.89], [3.777, 3.777, 1.78], [3.777, 6.294, 1.78], [3.777, 1.259, 1.78], [6.294, 3.777, 1.78], [6.294, 6.294, 1.78], [6.294, 1.259, 1.78], [1.259, 3.777, 1.78], [1.259, 6.294, 1.78], [1.259, 1.259, 1.78], [3.777, 5.036, 2.67], [3.777, 7.553, 2.67], [3.777, 2.518, 2.67], [6.294, 5.036, 2.67], [6.294, 7.553, 2.67], [6.294, 2.518, 2.67], [1.259, 5.036, 2.67], [1.259, 7.553, 2.67], [1.259, 2.518, 2.67], [5.036, 2.518, 3.561], [5.036, 5.036, 3.561], [5.036, 0.0, 3.561], [7.553, 2.518, 3.561], [7.553, 5.036, 3.561], [7.553, 0.0, 3.561], [2.518, 2.518, 3.561], [2.518, 5.036, 3.561], [2.518, 0.0, 3.561], [-0.0, 1.272, 4.401], [2.52, 1.266, 4.412], [5.029, 1.265, 4.412], [2.523, 6.294, 4.454], [-0.0, 6.297, 4.45], [5.03, 6.296, 4.459], [2.515, 3.762, 4.492], [5.036, 3.762, 4.492], [7.554, 3.765, 4.496], [6.292, 1.273, 5.252], [1.255, 1.272, 5.252], [3.777, 1.251, 5.283], [6.279, 6.314, 5.339], [1.274, 6.308, 5.335], [3.776, 6.322, 5.372], [3.776, 3.739, 5.397], [6.312, 3.751, 5.424], [1.241, 3.75, 5.426], [1.272, 0.068, 6.124], [6.282, 0.074, 6.137], [3.781, 0.061, 6.261], [3.772, 2.419, 6.252], [3.776, 5.043, 6.264], [6.301, 5.07, 6.288], [6.306, 2.405, 6.295], [1.25, 5.074, 6.288], [1.242, 2.404, 6.3], [7.556, 0.207, 6.873], [2.474, 0.405, 7.056], [5.031, 5.089, 7.081], [5.035, 2.09, 7.086], [2.525, 5.061, 7.072], [2.514, 2.071, 7.094], [5.084, 0.42, 7.09], [7.547, 1.968, 7.204], [7.55, 5.215, 7.204], [-0.021, 6.625, 7.769], [2.567, 5.045, 8.29], [5.02, 5.208, 8.301], [2.313, 7.545, 8.343], [7.548, 4.512, 8.312], [5.002, 2.515, 8.382], [2.551, 2.437, 8.407], [5.246, 0.045, 8.391], [-0.005, 2.178, 8.566], [3.766, 0.915, 9.732], [7.756, 0.231, 9.584], [1.654, 3.814, 9.862], [5.868, 3.849, 9.824], [2.023, 6.369, 11.298], [3.802, 3.265, 11.898], [7.501, 3.703, 12.229], [3.798, 6.758, 12.755], [1.794, 1.266, 12.756], [7.422, 6.374, 12.291], [5.726, 1.208, 12.778], [7.535, 2.818, 14.405], [3.753, 2.761, 14.265], [5.598, 4.938, 14.082], [1.923, 4.975, 14.022], [7.519, 0.022, 15.563], [3.756, 0.03, 15.598], [5.632, 2.236, 15.664], [1.877, 2.235, 15.67], [5.655, 6.04, 17.28], [1.836, 6.066, 17.203], [7.549, 3.893, 17.246], [3.733, 3.963, 17.061]]}}], "notes_on_the_results": {"notes": ["the search could add or remove atoms at the chemical potentials given, as if from a reservoir, and the interface energy includes what that gained; had the two crystals been their only source, with pure elements left over, the same cells would give −3.23 J/m², or less if those elements reacted in turn"]}, "run_times": ["structure search with the learned potential PET-MAD (204 atoms): 1,646 s on 16 vCPUs (AMD EPYC).", "r²SCAN relaxation in our DFT code (204 atoms): 585 s on 16 vCPUs (AMD EPYC).", "r²SCAN single point in our DFT code (204 atoms): 360 s on 16 vCPUs (AMD EPYC)."]}